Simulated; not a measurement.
{"formula": "Y2ZrGaN", "space_group": "P4/mmm", "property": "plasma frequency and Fermi velocity", "method": {"name": "r²SCAN", "program": "The DFT code and BoltzTraP2 26.3.1", "known_error": "In our tests on 28 metals, its plasma frequencies missed the measured ones by 13% in the median and were mostly too high, most of all in the magnets Fe and FeSn, at 1.7 and 2.6 times the measured."}, "notes": ["BoltzTraP2 interpolated the bands from 110 irreducible k-points. The sums over the Fermi surface are at 300 K, without spin–orbit coupling. The plasma frequency is Drude's, unscreened. All electrons are taken to have one mean free path λ, which isn't calculated. Correlations that make electrons heavier are left out.", "These are the figures of the magnetic order that is given, and can change much with that order."], "caution": "The crystal's structure or ground state is in some doubt; see the notes after the results.", "structure": {"cell": {"a": 4.753, "c": 4.421}, "sites": [["Y", "2e", 0, 0.5, 0.5], ["Zr", "1a", 0, 0, 0], ["Ga", "1c", 0.5, 0.5, 0], ["N", "1b", 0, 0, 0.5]], "relaxed_in": "r²SCAN", "starting_structure": "a calculated one from the Alexandria database"}, "values": {"plasma_frequency_eV": 3.39, "rms_fermi_velocity_1e5_m_per_s": 4.85, "resistivity_times_mean_free_path_1e-16_ohm_m2": 21.3, "lowest_plasma_frequency_eV": 3.35, "highest_plasma_frequency_eV": 3.41, "resistivity_times_mean_free_path_along_best_axis_1e-16_ohm_m2": 20.9, "resistivity_times_mean_free_path_along_worst_axis_1e-16_ohm_m2": 21.5}, "ground_state": {"method": "r²SCAN", "program": "dft", "energy_above_hull_meV_per_atom": 109, "magnetic_order": "antiferromagnetic"}, "notes_on_the_results": {"notes": ["The plasma frequency is 3.41 eV in the ab plane and 3.35 along c, with a root mean square of 3.39. On their own k-mesh, these sums have 0.37 states per eV and atom at the Fermi level.", "The resistivity times λ is 21.5 × 10⁻¹⁶ Ω m² in the ab plane and 20.9 along c, with a harmonic mean of 21.3.", "The remaining notes are on the crystal's structure and ground state.", "Only some starts reach its moments, and DFT often gives such a metal moments that the real one lacks, so this one's may not be real."]}, "run_times": {"this_property": ["r²SCAN single point with band energies, 3 runs (10 atoms, 432 k-points, spin-polarised): from 13 s (bands at 320 k-points) to 28 s (bands at 110 k-points) on 16 vCPUs, summing to 60 s.", "BoltzTraP2, band interpolation and Boltzmann transport, 2 runs (10 atoms, 10 bands): 4 s (48 irreducible k-points) and 5 s (110 irreducible k-points) on 4 vCPUs (AMD EPYC).", "Together these used 17 vCPU-minutes."]}}